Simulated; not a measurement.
{"formula": "NaNiNpS3", "space_group": "Cmcm", "property": "Bader charges", "method": {"name": "r²SCAN, with Bader's analysis of the density", "program": "our DFT code", "known_error": "In our tests on over 100 crystals, our DFT code's and VASP's mean charges of an element differed by 0.01 e in the median, and by about 0.3 e at most, in perchlorates, where our DFT code's match a calculation with all the electrons."}, "notes": ["A Bader charge is not an oxidation state: in a salt it's usually smaller, and in an alloy it also counts how the atoms share the space.", "Our own script averages the atoms' charges, and gives any maximum of the density on a bond between two like atoms of a non-metal or metalloid to those atoms.", "Electrons between the atoms, as in an electride, count as an atom's unless the density has a maximum there.", "The values leave out spin–orbit coupling.", "The remaining notes are on the crystal's structure and ground state.", "A partly filled 5f shell has several states in r²SCAN, and a calculation can end in one that is up to 0.1 eV per atom above the lowest, with another gap and another ranking of the magnetic orders.", "The ground state's moments on neptunium are the spins alone, without the orbital moments that spin–orbit coupling brings. The real moments on neptunium, and their order, may be quite different, or they may vanish.", "r²SCAN puts the filled 5f levels of neptunium too high and the empty ones too low, which can close a gap, and then makes its magnetic order unreliable.", "Without a U, r²SCAN can turn an insulating sulfide or selenide with moments into a metal, as r²SCAN did GaV₄S₈ in our tests, though most such metals had no gap in HSE06 either.", "r²SCAN can give a metal moments that are too large, or that the real one lacks, and can choose the wrong order."], "caution": "The crystal's structure or ground state is in some doubt; see the notes after the results.", "structure": {"cell": {"a": 3.922, "b": 12.638, "c": 10.322}, "sites": [["Na", "4c", 0, 0.2477, 0.25], ["Ni", "4c", 0, 0.52, 0.25], ["Np", "4a", 0, 0, 0], ["S", "4c", 0, 0.9277, 0.25], ["S", "8f", 0, 0.3668, 0.5795]], "relaxed_in": "r²SCAN", "starting_structure": "a calculated one from the Open Quantum Materials Database"}, "values": {"mean_charges_e": {"Na": 0.89, "Ni": 0.48, "Np": 1.92, "S": -1.09}, "mean_basin_volumes_Å3": {"Na": 10.0, "Ni": 12.7, "Np": 19.1, "S": 28.7}}, "ground_state": {"method": "r²SCAN", "program": "our DFT code", "energy_above_hull_meV_per_atom": 51, "magnetic_order": "ferrimagnetic", "kind_of_order_is_decided_in_this_method": false}, "notes_on_the_results": {"notes": ["The remaining notes are on the crystal's structure and ground state.", "The magnetic order is undecided, since the lowest states are too close to rank with confidence."]}, "run_times": {"this_property": ["Our DFT code, r²SCAN single point with Bader charges (12 atoms, 432 k-points, spin-polarised): 2.7 min on 16 vCPUs (AMD EPYC)."]}}